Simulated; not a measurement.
{"formula": "TaB", "space_group": "Cmcm", "property": "dilute substitutional solute", "of": {"solute": "Co"}, "method": {"name": "r²SCAN supercell, relaxed in a fixed cell and corrected for its strain", "program": "dft", "known_error": "In pure non-magnetic metals, plain r²SCAN missed 22 measured heats of solution by 0.13 eV on average and up to 0.5, 32 changes of volume by 0.6 Å³ and up to 3.8, with transition metals' the worst, and 18 bindings with a vacancy by 0.07 eV and up to 0.2, and all three heats at saturation were 0.3 to 0.7 eV too high; no compound was checked."}, "notes": ["One atom of Co took the place of one of B or Ta in a supercell of 68 atoms that repeats every 9.3 Å, and the atoms were relaxed in the fixed cell. Each of two unlike sites was calculated.", "The values leave out spin–orbit coupling."], "structure": {"cell": {"a": 3.279, "b": 8.683, "c": 3.155}, "sites": [["Ta", "4c", 0, 0.1455, 0.25], ["B", "4c", 0, 0.44, 0.25]], "relaxed_in": "r²SCAN", "starting_structure": "a measured one from the Crystallography Open Database"}, "values": {"replaces": "B", "heat_of_solution_from_its_element_eV": 0.94, "chemical_potential_of_the_replaced_atom_for_that_heat_from_its_element_eV": -1.6, "heat_of_solution_at_saturation_eV": 1.18, "change_of_volume_Å3_per_solute_atom": 7.0}, "ground_state": {"method": "r²SCAN", "program": "dft", "energy_above_hull_meV_per_atom": 0, "magnetic_order": "none"}, "notes_on_the_results": {"notes": ["Its heat of solution on B is 0.94 eV, counted from ferromagnetic fcc Co (space group Fm-3m, lower in r²SCAN than its usual form). That is for the growth of the host that favours the solute most, with a chemical potential, counted from the element at 0 K, of −1.60 eV for B, in equilibrium with solid Ta₃B₂ from the Materials Project. The heat would be 1.57 eV on Ta, in the growth that favours each. So those differences needn't be site preferences. The Co prefers the site of B to that of Ta by 1.74 eV where the host is grown poorest in B, and the site of Ta to that of B by 0.48 eV where it is poorest in Ta. At saturation the heat on B is 1.18 eV, with chemical potentials, counted from the elements at 0 K, of −0.07 eV for Co and −1.43 eV for B, in equilibrium with solid TaCo from the Materials Project. The higher the heat at saturation, the less dissolves. r²SCAN puts the magnetic metal Co too low in energy beside many of its compounds, so a heat that is counted from it may be some tenths of an eV too high, above all where the solute loses its moment.", "With the Co on B, relaxing moves the nearest atoms: 2 B by 0.08 Å outwards. The Co ends 0.06 Å off the site, and as nearest neighbours has 2 B at 2.00 Å. By the cell's stress and the host's bulk modulus, each atom of Co would swell the crystal by 7.0 Å³, or 62% of a mean atom's volume. For the fixed cell's strain, 0.04 eV has been taken off its energy there. For a large misfit, larger cells changed the heats by up to 0.2 eV in our three tests, and may change them by more. The Co has next to no moment.", "On Ta the Co would change the volume by −3.9 Å³, has a moment of 1.83 μB, and has 7 B at 2.34 to 2.69 Å.", "No site between the atoms was calculated. Each cell was relaxed again after the Co had been pushed 0.3 Å off its place, so that no symmetry could hold it. That gained no more than 0.02 eV. A lower form may still have been missed. Zero-point motion and the entropy of vibrations are left out."]}, "run_times": {"this_property": ["Choice of a supercell: 2 s on 16 vCPUs (Intel Xeon).", "r²SCAN single point (4 atoms, 3,570 k-points): 32 s on 4 vCPUs (AMD EPYC).", "r²SCAN single point, 5 runs: from 15 s (4 atoms, 3,570 k-points) to 5.0 min (68 atoms, 210 k-points) on 16 vCPUs (AMD EPYC), summing to 9.6 min.", "r²SCAN single point (68 atoms, 210 k-points, spin-polarised): 5.7 min on 32 vCPUs (AMD EPYC).", "r²SCAN relaxation in a fixed cell, 9 runs (68 atoms, 3×3×3 k-mesh): from 60 s (4 steps) to 3.8 min (spin-polarised, 5 steps) on 16 vCPUs (AMD EPYC), summing to 19 min.", "Together these used 11 vCPU-hours.", "Its runs, timed or not, include those on the perfect crystal, but not any shared ones behind its elements' energies and its competing phases."]}}